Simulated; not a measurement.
{"formula": "Ba4Bi6Se13", "space_group": "P2_1/m", "property": "orbital make-up of the electronic states", "method": {"name": "r²SCAN+rVV10, with Löwdin's projections of the states", "program": "our DFT code", "known_error": "In our tests on 61 crystals, our DFT code and VASP agreed within 0.05 eV on a centre and 1 point on a share nine times in ten, but another choice of orbitals often changes a share by 10 to 60% of itself, and typically moves a centre by 0.1 eV, or by 0.3 for an early metal's d and 0.7 for a metal's p."}, "notes": ["Our DFT code projects the states on free atoms' orbitals, made orthogonal by Löwdin's method, and our own script averages over energy, so counts and shares are approximate.", "A shell's centre is the mean energy of the middle 80% of its filled states, over all its element's atoms, and its marks are the means around their 10% and 90% points. Its count includes its share of the bonds, so a formally empty shell has one too.", "Energies are from the valence-band top, and states are counted down to −17 eV. A shell may have gaps between its marks, so its centre is a mean and needn't be a level. Weight in a distant band can pull a mark far out, and the centre too.", "The shares of the highest filled and the lowest empty state are means over any states that are degenerate with them. Those within 0.3 eV can differ, since a flatter band nearby can outweigh that state.", "The rest of the states lies in shells that aren't named, such as most elements' outer s, or in no orbital, as between the atoms. Most metals' empty p shells aren't projected on, so their neighbours' counts and shares take in part of that weight.", "The empty d shell of Ba is projected on for the shares, and not for the counts.", "The d shell of Ba is wide enough to take in part of the neighbours' states, so its weight in the filled states can be too high.", "These states are calculated without spin–orbit coupling, which would split Ba 5p, Bi 6p and Se 4p, and could mix or swap the make-up of the band edges.", "The remaining notes are on the crystal's structure and ground state.", "The ground state's band edges weren't searched for again with spin–orbit coupling, so its gap with that may be too wide. The ground state's two gaps alone don't show whether spin–orbit coupling has inverted the bands.", "Without spin–orbit coupling, the gap in r²SCAN+rVV10 of a compound of Pb, Bi or Po can be far wider than the real one, as it is in PbTe and Bi₂Te₃.", "With spin–orbit coupling a gap in r²SCAN+rVV10 is usually too narrow, unless the bands are inverted, so it needn't be nearer the real one than the gap without."], "structure": {"cell": {"a": 17.429, "b": 4.292, "c": 18.912, "beta": 91.07}, "sites": [["Ba", "2e", 0.0145, 0.25, 0.2563], ["Ba", "2e", 0.2744, 0.25, 0.3209], ["Ba", "2e", 0.4828, 0.25, 0.1541], ["Ba", "2e", 0.7443, 0.25, 0.2354], ["Bi", "2e", 0.0824, 0.25, 0.9241], ["Bi", "2e", 0.1061, 0.25, 0.5142], ["Bi", "2e", 0.3275, 0.25, 0.974], ["Bi", "2e", 0.5081, 0.25, 0.6156], ["Bi", "2e", 0.6893, 0.25, 0.4582], ["Bi", "2e", 0.8258, 0.25, 0.8848], ["Se", "2e", 0.0397, 0.25, 0.0871], ["Se", "2e", 0.1155, 0.25, 0.7827], ["Se", "2e", 0.2335, 0.25, 0.6199], ["Se", "2e", 0.2789, 0.25, 0.1317], ["Se", "2e", 0.3758, 0.25, 0.8354], ["Se", "2e", 0.3962, 0.25, 0.4654], ["Se", "2e", 0.5739, 0.25, 0.9878], ["Se", "2e", 0.5804, 0.25, 0.3309], ["Se", "2e", 0.5989, 0.25, 0.734], ["Se", "2e", 0.8034, 0.25, 0.0543], ["Se", "2e", 0.8082, 0.25, 0.5628], ["Se", "2e", 0.8502, 0.25, 0.7429], ["Se", "2e", 0.9728, 0.25, 0.4166]], "relaxed_in": "r²SCAN+rVV10", "starting_structure": "a guess, made by putting other elements into another crystal's structure, and relaxing or resizing it with learned potentials"}, "values": {"filled_shells": {"Ba 5p": {"electrons_per_atom": 6.0, "centre_eV": -12.57, "lower_mark_eV": -13.3, "upper_mark_eV": -11.7}, "Bi 6s": {"electrons_per_atom": 2.0, "centre_eV": -10.34, "lower_mark_eV": -13.5, "upper_mark_eV": -4.1}, "Bi 6p": {"electrons_per_atom": 2.3, "centre_eV": null, "lower_mark_eV": null, "upper_mark_eV": -1.9}, "Se 4p": {"electrons_per_atom": 4.8, "centre_eV": -2.0, "lower_mark_eV": -4.3, "upper_mark_eV": -0.8}}, "shares_within_0.3_eV_of_the_valence_band_top_percent": {"Se 4p": 80, "Bi 6s": 9, "Bi 6p": 6, "Ba 5d": 2, "the rest": 3}, "shares_within_0.3_eV_of_the_conduction_band_bottom_percent": {"Bi 6p": 64, "Se 4p": 17, "Ba 5d": 4, "Bi 6s": 1, "the rest": 14}, "shares_of_the_highest_filled_state_percent": {"Se 4p": 78, "Bi 6s": 9, "Bi 6p": 7, "Ba 5d": 2, "the rest": 4}, "shares_of_the_lowest_empty_state_percent": {"Bi 6p": 69, "Se 4p": 10, "Ba 5d": 4, "Bi 6s": 1, "the rest": 16}}, "ground_state": {"method": "r²SCAN+rVV10", "program": "our DFT code", "energy_above_hull_meV_per_atom": 0, "magnetic_order": "none"}, "notes_on_the_results": {"notes": ["Part of Bi 6p lies far down, among the s bands, which pull its lower mark down to −10.7 eV, and can pull its centre too, which comes out at −3.82 eV, so neither is given as a value.", "The highest energy at which Ba 5p holds most of the states is −12.33 eV, with no empty range between that and the next filled states."]}, "run_times": {"this_property": ["Our DFT code, r²SCAN+rVV10 single point with density of states, 2 runs (46 atoms, 63 k-points, 156-point k-mesh for the density of states): 5.4 to 16 min each on 16 vCPUs.", "Of these, the runs added for the analysis of the shells (methods run: r²SCAN+rVV10) used 4.3 vCPU-hours.", "Of these, the runs added for the analysis of the band edges (methods run: r²SCAN+rVV10) used 86 vCPU-minutes.", "A calculation may also rest on runs that weren't added for it."]}}